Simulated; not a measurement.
{"formula": "CeYb(PO4)2", "space_group": "C2", "property": "orbital make-up of the electronic states", "method": {"name": "r²SCAN+U (U = 1 eV on Ce), with Löwdin's projections of the states", "program": "dft", "known_error": "We haven't tested it with a U on an f shell, and without a U another choice of orbitals often changes a share by 10 to 60% of itself, and typically moves a centre by 0.1 eV, or by 0.3 for an early metal's d and 0.7 for a metal's p."}, "notes": ["The DFT code projects the states on free atoms' orbitals, made orthogonal by Löwdin's method, and our own script averages over energy, so counts and shares are approximate.", "A shell's centre is the mean energy of the middle 80% of its filled states, over all its element's atoms, and its marks are the means around their 10% and 90% points. Its count includes its share of the bonds, so a formally empty shell has one too.", "What a shell has below the lowest energy that is counted, as in the 2s bands of N, O and F, is left out, so its count can be short.", "Energies are from the Fermi level, and states are counted down to −12 eV. A shell may have gaps between its marks, so its centre is a mean and needn't be a level. Weight in a distant band can pull a mark far out, and the centre too.", "The U lowers the filled states of the shell that it acts on and raises the empty ones, so these figures depend on its size.", "Densities of states are of both spins, and are converged to about 5%, except beside narrow peaks and in dips. Those at the Fermi level are averaged over about 0.1 eV, so beside a steep edge they take in its tail.", "Most metals' empty p shells aren't projected on, so their neighbours' counts and shares take in part of that weight.", "The d shells of Ce and Yb are wide enough to take in part of the neighbours' states, so their weight in the filled states and at the Fermi level can be too high.", "These states are calculated without spin–orbit coupling, which would split Ce 4f and Yb 4f.", "The remaining notes are on the crystal's structure and ground state.", "r²SCAN binds trivalent Yb too weakly, by about 0.6 eV for each Yb atom beyond its usual error, and divalent YbCl₂ by 0.4, in our tests against measurement. It also puts Yb's filled 4f levels too high, which narrows the gap of a compound of divalent Yb or closes it.", "r²SCAN+U can choose the wrong magnetic order, or give one to a crystal that really has none."], "caution": "The crystal's structure or ground state is in some doubt; see the notes after the results.", "values": {"filled_shells": {"Ce 5d": {"electrons_per_atom": 1.1, "centre_eV": -5.13, "lower_mark_eV": -7.8, "upper_mark_eV": -2.8}, "Ce 4f": {"electrons_per_atom": 1.2, "centre_eV": -0.44, "lower_mark_eV": -3.8, "upper_mark_eV": 0.0}, "Yb 5d": {"electrons_per_atom": 1.0, "centre_eV": -5.11, "lower_mark_eV": -7.7, "upper_mark_eV": -2.8}, "Yb 4f": {"electrons_per_atom": 13.1, "centre_eV": -1.79, "lower_mark_eV": -2.7, "upper_mark_eV": -1.0}, "P 3p": {"electrons_per_atom": 1.0, "centre_eV": -6.74, "lower_mark_eV": -7.3, "upper_mark_eV": -5.1}, "O 2p": {"electrons_per_atom": 4.9, "centre_eV": -4.4, "lower_mark_eV": -7.5, "upper_mark_eV": -2.4}}, "states_at_the_fermi_level_per_eV_per_atom": 0.82, "mean_states_per_eV_per_atom_in_ranges_from_the_fermi_level": {"−1.5 to 0 eV": 0.22, "−0.3 to 0 eV": 0.27, "0 to 0.3 eV": 0.28, "0 to 1.5 eV": 0.056}, "shares_at_the_fermi_level_percent": {"Ce 4f": 49, "Yb 4f": 48, "O 2p": 2}, "states_at_the_fermi_level_per_eV_per_atom_of_its_element": {"Ce 5d": 0.012, "Ce 4f": 4.83, "Yb 5d": 0.015, "Yb 4f": 4.7, "P 3p": 0.003, "O 2p": 0.028}}, "structure": {"cell": {"a": 7.494, "b": 5.036, "c": 7.938, "beta": 91.61}, "sites": [["Ce", "2a", 0, 0, 0], ["Yb", "2b", 0, 0.0149, 0.5], ["P", "4c", 0.1098, 0.4483, 0.2595], ["O", "4c", 0.0534, 0.2597, 0.7452], ["O", "4c", 0.0564, 0.7423, 0.2645], ["O", "4c", 0.2173, 0.3637, 0.417], ["O", "4c", 0.2011, 0.3893, 0.0905]], "relaxed_in": "r²SCAN+U (U = 1 eV on Ce)", "starting_structure": "a calculated one from the Alexandria database"}, "ground_state": {"method": "r²SCAN+U", "program": "dft", "energy_above_hull_meV_per_atom": 34, "magnetic_order": "ferrimagnetic", "kind_of_order_is_decided_in_this_method": false}, "notes_on_the_results": {"notes": ["Within 1.5 eV of the Fermi level the density of states, per eV and atom and averaged over about 0.1 eV, is highest (1.07) at −1.00 eV. It stays above half of that from −1.13 to −0.88 eV. Unaveraged, it is under 0.002, as in a gap or a very light band, from about +0.08 to +1.67 eV.", "The remaining notes are on the crystal's structure and ground state.", "The electrons with a U may settle in several states, and this is the lowest that a search found in this cell.", "The ground state's Fermi level lies less than 0.1 eV above a gap of about 0.8 eV, with 1 electron between them for every 12 atoms, and less than 0.1 eV below a gap of about 1.6 eV, with 1 hole between them for every 12 atoms.", "The crystal comes out as a metal with its U, which suits insulators: a U favours moments, and an order of charges or orbitals that would open a gap can be missed."]}, "run_times": {"this_property": ["r²SCAN+U single point with density of states (12 atoms, 405 k-points, 2,304-point k-mesh for the density of states, spin-polarised): 2.6 min on 16 vCPUs (AMD EPYC)."]}}